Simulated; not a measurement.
{"subject": "Segregation of Sc in place of Al to the Σ5 (210)[001] symmetric tilt boundary of Al3Sc (L12)", "series": ["Guests in place of Al at the Σ5 (210)[001] symmetric tilt boundary of Al3Sc (L12), in which the guest changes", "Sc in place of Al at the grain boundaries of Al3Sc (L12), in which the boundary changes"], "method": "Plane-wave PAW r²SCAN, at a cutoff of 330 eV, with no spin–orbit coupling, zero-point energy or entropy. The periodic cell has 168 sites and one guest for every 1.12 nm² of the boundary, 9.1 Å from its images. Its size is fixed, and its second boundary, whose atoms are held, is 13.2 Å away. The learned potential PET-MAD proposed forms at the boundary from 52 starts. r²SCAN relaxed 7 of those forms, mostly the likeliest to be lowest. The perfect crystal, in a cell of 108 sites, was searched likewise. A guest beside a vacancy wasn't tried, and a large one may lie lower there. Relaxations ran to 0.015 eV/Å, looser than the program's default, on 3 k-points with a Gaussian smearing of 0.25 eV. Each energy is a single point on 18 k-points, at a smearing of 0.15 eV, with a search for lower electronic states, extrapolated to no smearing. In those the program solves a few k-points and interpolates to the rest, which isn't its default, and the search's trials take a coarser mesh. The other cells' meshes are about as dense. The other methods are such single points on r²SCAN's lowest structures, scaled to their own volume of Al3Sc: PBEsol (300 eV, lengths × 0.9961) and RPBE (300 eV, lengths × 1.0128). Neighbours are an element's atoms up to 1.25 times as far as its nearest. A Bader charge is left out where the program warned that the basins are ill-defined. A segregation energy is a form's energy less that of the guest's lowest form in the perfect crystal, so a negative one means that the boundary binds it. Whether the guest would dissolve or precipitate isn't tested.", "known_errors": "In our tests on 6 cases in conducting compounds, twice the area moved the lowest segregation energy by 0.03 eV on average (3% of the mean size, and at most 0.05 eV), and the change in the work of separation by 0.02 eV on average (2% of the mean size, and at most 0.03 eV). Harder searches on other potentials found a form over 0.05 eV lower, in the bulk or at the boundary, in 1 of 20 random cases, and on the faces in 1 of 20. The wider cells were of NiAl, RuAl and TiN, the searches were in those, ZrN and TaN, and neither had a silicide or an antisite.", "lab_check": "Too few measurements could be compared to pass or fail our segregation energies in conducting compounds. Against the only one, a loosely measured free energy in NiAl, r²SCAN bound the guest too strongly, by 438% of the measured size.", "clean_boundary": {"method": "r²SCAN", "crystal": "L12", "sigma": 5, "disorientation_deg": 36.87, "energy_J_m2": 0.9, "excess_volume_A": 0.41, "work_of_separation_J_m2": 2.28, "roomiest_hole_radius_A": 2.34, "roomiest_hole_radius_in_the_bulk_A": 2.04, "repeat_in_coincidence_cells": 1, "found_by": "A search of 1,721 trials on interatomic potentials, ranked by the learned PET-MAD, varied the grains' slide, the boundary's number of atoms and its repeat, at the crystal's composition. r²SCAN relaxed the lowest candidates, and this is the lowest of those that ended soundly, or the simplest that ties with it. Another form lies within 3% of its energy."}, "in_the_perfect_crystal": [{"form": "in place of Al", "r²SCAN": {"site_without_the_guest": {"neighbours": "4 Sc at a mean 2.89 Å and 8 Al at a mean 2.89 Å", "Voronoi_volume_A3": 17.1}, "guest_to_neighbours_A": {"Al": [2.9, 2.9, 2.9, 2.9, 2.91, 2.91, 2.91, 2.91], "Sc": [2.97, 2.97, 2.97, 2.97]}, "guest_Voronoi_volume_A3": 17.7, "largest_move_of_the_host_A": 0.08, "guest_Bader_charge_e": 1.2, "guest_Hirshfeld_moment_muB": 0.21}, "PBEsol": {"guest_Hirshfeld_moment_muB": 0.0}, "RPBE": {"guest_Hirshfeld_moment_muB": 0.0}}], "at_the_boundary": [{"form": "in place of Al, 2.9 Å from the plane", "such_places_per_nm2": 5.36, "r²SCAN": {"site_without_the_guest": {"neighbours": "8 Al at a mean 2.88 Å and 4 Sc at a mean 3.00 Å", "Voronoi_volume_A3": 17.5}, "guest_to_neighbours_A": {"Al": [2.82, 2.84, 2.85, 2.85, 2.9, 2.97, 2.97, 3.02], "Sc": [3.03, 3.03, 3.2, 3.2]}, "guest_Voronoi_volume_A3": 18.4, "largest_move_of_the_host_A": 0.17, "guest_Hirshfeld_moment_muB": 0.0, "segregation_energy_eV": -0.58}, "PBEsol": {"guest_Hirshfeld_moment_muB": 0.0}, "RPBE": {"guest_Hirshfeld_moment_muB": 0.0}}, {"form": "in place of Al, 1.9 Å from the plane", "such_places_per_nm2": 5.36, "r²SCAN": {"site_without_the_guest": {"neighbours": "8 Al at a mean 2.85 Å and 4 Sc at a mean 3.06 Å", "Voronoi_volume_A3": 17.5}, "guest_to_neighbours_A": {"Al": [2.81, 2.82, 2.84, 2.84, 2.86, 2.86, 2.96, 2.96], "Sc": [3.0, 3.05, 3.23, 3.35]}, "guest_Voronoi_volume_A3": 18.3, "largest_move_of_the_host_A": 0.18, "guest_Hirshfeld_moment_muB": 0.0, "segregation_energy_eV": -0.46}}, {"form": "in place of Al, 0.2 Å from the plane (the roomiest site)", "such_places_per_nm2": 5.36, "r²SCAN": {"site_without_the_guest": {"neighbours": "6 Al at a mean 2.71 Å and 4 Sc at a mean 3.19 Å", "Voronoi_volume_A3": 18.8}, "guest_to_neighbours_A": {"Al": [2.62, 2.66, 2.76, 2.85, 2.86, 2.89], "Sc": [3.15, 3.15, 3.38, 3.38, 3.78, 3.79]}, "guest_Voronoi_volume_A3": 20.0, "largest_move_of_the_host_A": 0.19, "guest_Bader_charge_e": 1.2, "guest_Hirshfeld_moment_muB": 0.0, "segregation_energy_eV": -0.32}}, {"form": "in place of Al, 3.9 Å from the plane", "such_places_per_nm2": 5.36, "r²SCAN": {"site_without_the_guest": {"neighbours": "8 Al at a mean 2.90 Å and 4 Sc at a mean 2.88 Å", "Voronoi_volume_A3": 17.0}, "guest_to_neighbours_A": {"Al": [2.76, 2.9, 2.91, 2.91, 2.92, 2.92, 2.94, 2.94], "Sc": [2.95, 2.95, 3.0, 3.0]}, "guest_Voronoi_volume_A3": 17.7, "largest_move_of_the_host_A": 0.11, "guest_Hirshfeld_moment_muB": 0.0, "segregation_energy_eV": -0.32}}, {"form": "in place of Al, 3.8 Å from the plane (the tightest site)", "such_places_per_nm2": 5.36, "r²SCAN": {"site_without_the_guest": {"neighbours": "8 Al at a mean 2.86 Å and 4 Sc at a mean 2.94 Å", "Voronoi_volume_A3": 16.9}, "guest_to_neighbours_A": {"Al": [2.78, 2.78, 2.88, 2.88, 2.89, 2.89, 2.94, 2.94], "Sc": [2.94, 3.01, 3.02, 3.14]}, "guest_Voronoi_volume_A3": 17.6, "largest_move_of_the_host_A": 0.12, "guest_Hirshfeld_moment_muB": 0.0, "segregation_energy_eV": -0.26}}, {"form": "off its site, 0.2 Å from the plane, with one Al site left empty 1.7 Å away", "such_places_per_nm2": 5.36, "r²SCAN": {"site_without_the_guest": {"neighbours": "6 Al at a mean 2.77 Å and 4 Sc at a mean 2.91 Å", "Voronoi_volume_A3": 17.1}, "guest_off_that_site_A": 1.67, "guest_to_neighbours_A": {"Al": [2.71, 2.84, 3.05, 3.07, 3.16, 3.3], "Sc": [2.93, 3.09, 3.32, 3.53]}, "guest_Voronoi_volume_A3": 22.8, "largest_move_of_the_host_A": 2.63, "guest_Hirshfeld_moment_muB": 0.0, "segregation_energy_eV": -0.1}}], "lowest_form": {"segregation_energy_eV": {"r²SCAN": -0.58, "PBEsol": -0.55, "RPBE": -0.52}, "agreement": "The methods agree on the sign. In r²SCAN, PBEsol and RPBE the boundary binds the guest. They span 0.06 eV, or 10% of the largest."}, "cohesion": {"method": "The cell is parted at the weakest cut that was found for the clean boundary (others may be as weak) by 13 Å of vacuum, with a dipole correction, and relaxed. The change in the work of separation is the guest's energy on the faces less that in its lowest form at the boundary (Rice and Wang's measure), so a positive one strengthens it and a negative one embrittles it. This is ideal brittle parting, with no plasticity, and it matters only as far as the guest gathers there. r²SCAN relaxed 3 of the potential's forms on the faces.", "lab_check": "Too few measurements could be compared to pass or fail our changes to cohesion in conducting compounds. r²SCAN had the right sign for 0 of 2 guests that mechanical tests find to strengthen NiAl's boundaries, or for 2 of 2 with the guest left where the cut finds it. No other compound was checked.", "with_the_guest_in_its_lowest_form_on_or_just_under_either_face": {"form": "in place of Al, 0.5 Å beneath the outermost plane of a face that ends in Al, though open to the vacuum", "r²SCAN": {"site_without_the_guest": {"neighbours": "5 Al at a mean 2.78 Å and 2 Sc at a mean 2.88 Å"}, "guest_off_that_site_A": 0.5, "guest_to_neighbours_A": {"Al": [2.92, 2.96, 2.97, 2.97, 3.15], "Sc": [3.13, 3.13]}, "largest_move_of_the_host_A": 0.15, "guest_Bader_charge_e": 1.22, "guest_Hirshfeld_moment_muB": 0.31, "change_in_work_function_eV": -0.25, "segregation_energy_eV": -0.86}, "PBEsol": {"guest_Hirshfeld_moment_muB": 0.0}, "RPBE": {"guest_Hirshfeld_moment_muB": 0.0}, "change_in_work_of_separation_eV_per_guest": {"r²SCAN": -0.27, "PBEsol": -0.22, "RPBE": -0.17}, "at_this_coverage": {"r²SCAN": {"J_m2": -0.04, "percent_of_the_clean_work": -1.7}}, "agreement": "The methods agree on the sign. In r²SCAN, PBEsol and RPBE it lowers the work of separation of the boundary. They span 0.10 eV, or 37% of the largest."}, "with_the_guest_left_where_that_cut_finds_it": "That cut misses the guest, which stays 2.5 Å under a face."}, "structure": {"about": "The lowest form at the boundary, relaxed in r²SCAN, in Å, from the guest outwards. The boundary is normal to z.", "cell": [[12.26, 0.0, 0.0], [0.0, 9.138, 0.0], [0.0, 0.0, 26.415]], "atoms": "Sc 0.00 0.00 0.00; Al 0.00 -0.98 2.64; Al 0.00 2.79 0.53; Al -2.10 -1.70 0.90; Al 2.10 -1.70 0.91; Al 0.00 -2.65 -1.17; Al -2.03 1.90 -1.04; Al 2.03 1.90 -1.04; Al 0.00 1.01 -2.84; Sc -2.10 -0.84 -2.02; Sc 2.10 -0.84 -2.02; Sc 2.11 1.34 1.99; Sc -2.11 1.34 1.99; Al 0.00 -3.39 1.49; Al -4.07 0.12 -0.08; Al 4.07 0.12 -0.08; Al 0.00 -1.71 -3.84; Al 0.00 1.16 4.05; Al 0.00 3.78 -2.04; Al 0.00 3.64 2.99; Sc 2.05 -4.44 -0.20; Sc -2.05 -4.44 -0.20; Al 4.13 -0.96 2.59; Al -4.14 -0.96 2.59; Al 4.09 2.81 0.50; Al -4.09 2.81 0.50; Al -4.10 -2.63 -1.11; Al 4.10 -2.63 -1.11; Al -2.05 -3.55 -2.94; Al 2.05 -3.55 -2.94; Al -4.09 1.03 -2.88; Al 4.09 1.03 -2.88; Al 2.04 0.11 -4.74; Al -2.04 0.11 -4.74; Sc 2.04 2.86 -3.84; Sc -2.04 2.86 -3.84; Al 0.00 -1.81 5.05; Sc -2.05 -3.38 3.67; Sc 2.05 -3.38 3.67; Al -4.10 -3.43 1.52; Al 4.10 -3.43 1.52; Al -4.10 -1.72 -3.85; Al 4.10 -1.72 -3.85; Al -2.05 2.87 4.71; Al 2.05 2.87 4.71; Al -4.11 1.13 4.07; Al 4.11 1.13 4.07; Al -4.09 3.78 -2.05; Al 4.09 3.78 -2.05; Al 0.00 1.92 -5.62; Sc -2.04 0.11 5.75; Sc 2.04 0.11 5.75; Al -4.10 3.60 2.99; Al 4.11 3.60 2.99; Al 6.13 -1.69 0.84; Sc -6.13 -0.81 -1.97; Al -6.13 1.93 -1.06; Sc -6.13 1.25 1.90; Al 0.00 -4.46 -4.79; Sc 2.04 -2.62 -5.70; Sc -2.04 -2.62 -5.70; Al 0.00 -0.81 -6.56; Al -4.09 -1.80 5.04; Al 4.09 -1.80 5.04; Al 0.00 1.93 6.67; Al 0.00 -4.47 5.64; Al -4.09 1.92 -5.63; Al 4.09 1.92 -5.63; Al -2.05 -2.66 6.61; Al 2.05 -2.66 6.61; Sc -6.13 -4.45 -0.21; Al 0.00 -0.79 7.59; Al -6.13 -3.54 -2.94; Al -4.09 -4.45 -4.79; Al 4.09 -4.45 -4.79; Al 6.13 0.11 -4.73; Al 4.09 -0.80 -6.56; Al -4.09 -0.80 -6.56; Sc -6.13 2.86 -3.84; Sc -2.04 1.02 -7.47; Sc 2.05 1.02 -7.47; Sc 6.13 -3.33 3.65; Al -2.04 3.79 -6.61; Al 2.04 3.79 -6.61; Al -4.09 1.93 6.68; Al 4.09 1.93 6.67; Al -6.13 2.87 4.73; Al -4.09 -4.47 5.65; Al 4.10 -4.47 5.65; Al 0.00 -3.55 -7.58; Sc -6.13 0.10 5.77; Sc -2.04 3.74 7.53; Sc 2.05 3.75 7.52; Al -4.08 -0.80 7.60; Al 4.09 -0.80 7.60; Al 0.00 2.91 -8.18; Sc -6.13 -2.62 -5.70; Al -2.04 1.02 8.49; Al 2.04 1.02 8.49; Al -2.04 -1.74 -8.51; Al 2.05 -1.74 -8.51; Al 0.00 -3.56 8.43; Al 0.00 0.01 -9.18; Al -4.08 -3.55 -7.58; Al 4.09 -3.55 -7.58; Al -6.13 -2.67 6.62; Al -4.08 2.92 -8.18; Al 4.09 2.92 -8.18; Sc -6.13 1.02 -7.47; Sc -2.04 -1.73 9.38; Sc 2.04 -1.73 9.38; Al -6.13 3.79 -6.61; Al 0.00 2.84 9.38; Al -4.09 -3.56 8.43; Al 4.09 -3.56 8.43; Al -4.08 0.01 -9.18; Al 4.09 0.01 -9.18; Al 0.00 0.11 10.34; Sc -6.13 3.74 7.54; Al 0.00 -2.47 -10.22; Al -6.13 1.02 8.49; Al -4.08 2.84 9.39; Al 4.09 2.84 9.39; Al -6.13 -1.74 -8.51; Sc -2.04 4.47 -9.57; Sc 2.05 4.47 -9.57; Al 0.00 2.10 -10.65; Al -4.08 0.10 10.34; Al 4.09 0.10 10.34; Al -4.08 -2.47 -10.22; Al 4.09 -2.47 -10.22; Sc -6.13 -1.72 9.38; Al -2.04 -4.47 10.28; Al 2.05 -4.47 10.28; Al 0.00 -2.65 11.17; Sc -2.04 -0.10 -11.31; Sc 2.05 -0.10 -11.31; Sc 2.04 1.94 11.24; Sc -2.04 1.94 11.24; Al -4.08 2.10 -10.65; Al 4.09 2.10 -10.65; Al -4.09 -2.65 11.17; Al 4.09 -2.65 11.17; Sc -6.13 4.47 -9.57; Al -2.04 -0.79 12.15; Al 2.04 -0.79 12.15; Al 0.00 -4.56 -11.70; Al 0.00 3.76 12.10; Al -6.13 -4.47 10.28; Al 0.00 -1.66 -12.69; Al -2.04 2.83 -12.37; Al 2.05 2.83 -12.37; Sc -6.13 -0.10 -11.31; Sc -6.13 1.94 11.24; Al 0.00 1.02 13.12; Al -4.08 -4.56 -11.70; Al 4.09 -4.56 -11.70; Al 4.09 3.76 12.10; Al -4.09 3.76 12.10; Al -4.09 -1.66 -12.69; Al 4.09 -1.66 -12.69; Al -6.13 -0.79 12.16; Sc -2.04 -3.55 13.01; Sc 2.04 -3.55 13.01; Al 4.09 1.02 13.12; Al -4.09 1.02 13.12; Al -6.13 2.83 -12.37; Sc -6.13 -3.55 13.01"}, "run_times": ["relaxations with the learned potential PET-MAD, which propose the guest's sites, 3 runs (108 to 168 atoms): 71 to 370 s each on 16 vCPUs (AMD EPYC).", "r²SCAN relaxation, 18 runs (108 to 168 atoms): 29 to 283 s each on 8 vCPUs (AMD EPYC, Intel Xeon).", "r²SCAN single point, with a search for lower electronic states, in the DFT code, 2 runs (108 atoms): 216 to 674 s each on 8 vCPUs (AMD EPYC).", "PBEsol stresses of the perfect crystal, for its lattice, in the DFT code (4 atoms): 5 s on 16 vCPUs (AMD EPYC).", "PBEsol single point, with a search for lower electronic states, in the DFT code, 6 runs (108 to 168 atoms): 18 to 25 s each on one H200.", "PBEsol single point, with a search for lower electronic states, in the DFT code (108 atoms): 84 s on 8 vCPUs (AMD EPYC).", "RPBE stresses of the perfect crystal, for its lattice, in the DFT code (4 atoms): 5 s on 16 vCPUs (AMD EPYC).", "RPBE single point, with a search for lower electronic states, in the DFT code, 5 runs (108 to 168 atoms): 17 to 25 s each on one H200.", "RPBE single point, with a search for lower electronic states, in the DFT code (108 atoms): 97 s on 8 vCPUs (AMD EPYC).", "r²SCAN single point, with a search for lower electronic states, in the DFT code, 10 runs (168 atoms): 23 to 54 s each on one H200.", "RPBE single point, with a search for lower electronic states, in the DFT code (168 atoms): 19 s on one H100."]}